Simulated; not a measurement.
{"material": "P6₃/mmc CrSb(0001) on I4/mcm Co₂B(110)", "family": "joints between two conductors", "design": {"substrate": "Co2B", "film": "CrSb", "fit": 1}, "method": "One abrupt interface between two stoichiometric slabs in vacuum, at 0 K, with the film strained to the substrate. Indices are on the axes of each space group's standard setting. Each crystal was relaxed beforehand in r²SCAN+rVV10 in VASP. The learned potential PET-MAD ranked its faces and endings, and with D3 chose the arrangement, and but for magnetic metals and some other magnets set the film's thinning and inner displacements and each slab's far face, which DFT holds as they are. r²SCAN+rVV10 in our DFT code (PAW, 480 eV, dipole correction) relaxed up to 6 Å on each side of the interface, and the same atoms of each slab alone, for up to three pairs of endings. The values are those of the pair with the highest work of separation less the cost of its two cuts, which is the potential's less what the bare slabs gain in DFT.", "check_against_measurements": {"summary": "The works were compared with published values for 30 pairs. The 6 pairs of solid elements, whose values rest on estimated surface energies, were 0.27 J/m² off (root mean square), but the 24 of a metal on a carbide, nitride or boride, mostly measured as liquid drops and then raised by 28% (the median by which the solid metals' calculated surface energies exceed their liquids' measured surface tensions), were 1.3 J/m² too high on average, and their differences hardly beat predicting none (1.15 against 1.26 J/m²). The work functions of 41 faces, nearly all of elements, were 0.31 eV off, and 0.11 eV too low on average. Works between other compounds, and the distance, are unchecked. About a fifth of the library was added after this comparison: most of its magnets, ordered alloys and semimetals, every crystal of over 24 atoms, and those with Pr, Nd or a noble gas.", "properties": {"work of separation": {"bar": "missed, with an error in a change of 1.18 J/m², against a bar of 0.45 and 1.44 for predicting no change", "least_change_taken_as_resolved": "1.45 J/m²"}, "contact potential": {"bar": "missed, with an error in a change of 0.41 eV, against a bar of 0.30 and 0.82 for predicting no change", "least_change_taken_as_resolved": "0.45 eV"}}}, "warnings": ["r²SCAN often makes a magnetic metal's moments too large, as it may CrSb's.", "Only one relative direction of the two magnets' spins was tried.", "Nothing tests how far the two crystals would react in time, or whether this interface could be grown. Other faces, endings or oxygen contents can give very different values."], "substrate": {"formula": "Co2B", "space_group": "I4/mcm", "lattice_lengths_A": [4.914, 4.914, 4.244], "face": "(110)", "cells_in_the_ending": 1, "outer_planes_before_relaxing": "Co₂, Co at 1.2 Å, B₂ at 1.7 Å, Co at 2.3 Å", "on_the_relaxed_bare_face": "each element's outermost atom lies at a depth of 0.0 Å for Co and 1.7 Å for B", "bare_work_function_eV": 4.82}, "film": {"formula": "CrSb", "space_group": "P6_3/mmc", "lattice_lengths_A": [4.161, 4.161, 5.501], "face": "(0001)", "cells_in_the_ending": 1, "outer_planes_before_relaxing": "Cr, Sb at 1.4 Å, Cr at 2.8 Å", "on_the_relaxed_bare_face": "each element's outermost atom lies at a depth of 0.0 Å for Cr and 1.3 Å for Sb", "space_group_note": "The group is that without the spins. The cell was relaxed in a magnetic order of lower symmetry.", "note": "The lattice lengths are the unstrained crystal's, and the bare levels the strained film's.", "bare_work_function_eV": 3.47}, "fit": "1 cell of CrSb(0001) on 1 of Co₂B(110), with [2-1-10] along [1-1-1], in 14.7 Å² and 34 atoms; the film is strained by +2.0% and −3.6% in the plane and +0.9% along its normal", "values": {"work_of_separation_J_per_m2": 4.53, "shortest_distance_across_A": 2.45, "contact_potential_eV": -1.35}, "standard_errors": {}, "definitions": {"work_of_separation_J_per_m2": "The energy to part the interface into two relaxed slabs, with the film still strained.", "shortest_distance_across_A": "The shortest distance between an atom of the substrate and one of the film.", "contact_potential_eV": "The film's work function less the substrate's, on the bare faces that join."}, "search": ["the learned potential PET-MAD, with D3's dispersion, relaxed 32 placings of 4 pairs of endings, and has a work of separation of 6.50 J/m² for this one", "Co₂B ends, before relaxing and in one cell of its face, in Co₂, Co at 1.2 Å, B₂ at 1.7 Å, Co at 2.3 Å", "CrSb ends, before relaxing and in one cell of its face, in Cr, Sb at 1.4 Å, Cr at 2.8 Å", "the potential has no spin, and was given Ni in place of Co and V in place of Cr", "in the search, ferromagnetic Co₂B kept its bulk's structure throughout", "in the search, magnetic CrSb kept its bulk's structure throughout"], "other_endings": ["in the same DFT with Co₂B ending in Co, B₂ at 0.6 Å, Co at 1.1 Å, Co₂ at 2.3 Å, which ranks 0.20 J/m² behind: contact potential −0.95 eV and work of separation 4.41 J/m², with a bare work function of 4.42 eV for Co₂B and Cr–B nearest across (its joined cell's furthest atom, of B, moved 0.12 Å)"], "bonding": "shortest distance across 2.45 Å (Cr–Co, the film's atom first); contacts within 1.17 times their covalent radii and 0.7 Å of both atoms' shortest: Cr–Co 47.5 per nm² at 2.45–2.77 Å, Sb–Co 6.8 per nm² at 2.58 Å", "magnetism": ["bulk CrSb is antiferromagnetic, with 3.4 µB on Cr, which came lowest from 6 collinear starts in VASP's r²SCAN before it was relaxed, by 107 meV for each magnetic atom; longer and non-collinear orders weren't tried, and the real crystal's may differ", "in our DFT code's spheres, which differ from VASP's, its magnetic atoms nearest the interface have 2.8 µB on Cr, against 3.9 µB on Cr at the bare face; inside the slab they have 3.2 µB on Cr", "CrSb's cells are counted as magnetic ones, and its slab's moments needn't cancel", "with spins started as in the bulk, the joined cell has 23.5 µB, and its parts 26.1"], "moments_of_the_structures_atoms_bohr_magnetons": [1.53, -0.07, -0.07, 1.32, 1.4, 1.4, 1.44, -0.07, -0.07, 1.4, 1.4, 1.4, 1.41, -0.07, -0.07, 1.4, 1.39, 1.43, 1.47, -0.07, -0.07, 1.13, 1.46, 1.41, -0.25, 3.12, 0.03, -3.2, -0.01, 3.15, -0.0, -3.14, 0.01, 2.82], "structure": {"cell_A": [[4.071, 0.0, 0.0], [-1.86, 3.622, 0.0], [0.0, 0.0, 40.32]], "symbols": "Co B B Co Co Co Co B B Co Co Co Co B B Co Co Co Co B B Co Co Co Sb Cr Sb Cr Sb Cr Sb Cr Sb Cr", "substrate_atoms": 24, "positions_from_the_learned_potential_A": [[-0.38, 2.72, 6.97], [1.66, 2.72, 7.54], [0.55, 0.91, 7.54], [2.59, 0.91, 8.11], [-1.38, 3.33, 9.28], [0.62, 2.11, 9.28], [2.59, 0.91, 10.45], [0.55, 0.91, 11.02], [1.66, 2.72, 11.02], [-0.38, 2.72, 11.58], [1.59, 1.52, 12.75], [3.59, 0.3, 12.75], [-0.38, 2.72, 13.92], [1.66, 2.72, 14.49], [0.55, 0.91, 14.49], [2.59, 0.91, 15.06], [-1.38, 3.33, 16.23], [0.62, 2.11, 16.23], [2.59, 0.91, 17.4], [0.55, 0.91, 17.96], [1.66, 2.72, 17.96], [-0.38, 2.72, 18.53], [1.59, 1.52, 19.7], [3.59, 0.3, 19.7], [3.6, 0.3, 33.35], [-0.35, 2.71, 31.96], [1.63, 1.5, 30.57], [-0.35, 2.71, 29.18], [3.6, 0.3, 27.8], [-0.35, 2.71, 26.41], [1.63, 1.5, 25.02], [-0.35, 2.71, 23.63], [3.6, 0.3, 22.25], [-0.35, 2.71, 20.86]], "relaxed_positions_A": [[-0.38, 2.72, 6.97], [1.66, 2.72, 7.54], [0.55, 0.91, 7.54], [2.59, 0.91, 8.11], [-1.38, 3.33, 9.28], [0.62, 2.11, 9.28], [2.59, 0.91, 10.45], [0.55, 0.91, 11.02], [1.66, 2.72, 11.02], [-0.38, 2.72, 11.58], [1.59, 1.52, 12.75], [3.59, 0.3, 12.75], [-0.38, 2.72, 13.92], [1.66, 2.72, 14.49], [0.55, 0.91, 14.49], [2.59, 0.9, 15.05], [-1.38, 3.33, 16.22], [0.63, 2.1, 16.23], [2.59, 0.91, 17.38], [0.54, 0.88, 17.98], [1.67, 2.74, 17.98], [-0.36, 2.71, 18.51], [1.61, 1.5, 19.61], [3.58, 0.3, 19.7], [3.58, 0.31, 33.38], [-0.37, 2.72, 31.99], [1.6, 1.51, 30.61], [-0.37, 2.72, 29.22], [3.58, 0.31, 27.83], [-0.37, 2.72, 26.44], [1.65, 1.49, 25.06], [-0.37, 2.72, 23.67], [3.54, 0.33, 22.28], [-0.36, 2.71, 20.95]], "largest_force_eV_per_A": 0.018}, "run_times": ["structure search with the learned potential PET-MAD and D3 (34 atoms): 91 s on 16 vCPUs (Intel Xeon).", "r²SCAN+rVV10 relaxation of a slab in our DFT code, 6 runs (10 to 34 atoms): 73 to 1,229 s each on 16 vCPUs (AMD EPYC, Intel Xeon).", "r²SCAN+rVV10 single point of a slab in our DFT code, 5 runs (10 to 34 atoms): 39 to 733 s each on 16 vCPUs (AMD EPYC, Intel Xeon)."]}